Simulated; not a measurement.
{"molecule": "SrCl2", "what": "The cross section and rate for the ionisation of strontium dichloride by electrons, with its polarisability, in the gas", "formula": "Cl2Sr", "about": "Each species is calculated as one molecule in vacuum, in its lowest form found. Molecules are chosen to fill series, and some have never been made.", "series": ["The ions of MCl2, in the gas", "The ions of SrX2, in the gas"], "method": {"structure": "The lowest form found of the neutral, a singlet, from starts that the learned potential OrbMol-v2 proposed. It was relaxed in ωB97X-D3(BJ), in PySCF.", "cross_section": "The binary-encounter-Bethe (BEB) model of Kim and Rudd (Phys. Rev. A 50, 3954), a formula with no fitted constant, on the binding and kinetic energies of Hartree–Fock orbitals from PySCF 2.15.1. Those are in def2-TZVP. The level with the largest share (70%) of the orbital that ωB97X-D3(BJ)'s ion lacks is moved to ωB97M-V's vertical ionisation energy, as is any that lies above that, and the others keep Hartree–Fock's energies, which are often too deep. The rates depend strongly on those levels, so they're rougher than the peak. It's the total over all the ions that a collision gives, but leaves out excitation followed by autoionisation. Orbitals of like energies are listed together. Atoms beyond Ne have that basis uncontracted, and SBKJC core potentials, after Huo and Kim (Chem. Phys. Lett. 319, 576). Ionisation from those cores is left out.", "on_G₀W₀'s_levels": "The same sum, on ωB97X-D3(BJ)'s orbitals in that basis, with their binding energies from PySCF's G₀W₀ (density-fitted, by analytic continuation), and with no level moved. Each estimates a band of the photoelectron spectrum, without spin–orbit coupling, though beyond about 20 eV a real band often breaks up into satellites. Levels that DFT puts deeper than 40 eV only keep DFT's energies, and are marked so. A level's make-up is Löwdin's, in the free atoms' orbitals.", "dipole_and_polarisability": "ωB97M-V without its VV10 term, in PySCF, with all electrons in x2c-TZVPPall and diffuse functions. The polarisability is the electronic part alone, from the dipole in small static fields."}, "checks_against_measurements": ["On 13 measured peak cross sections of main-group molecules (etchants, CO2 and halides of Si, Ga, Ge and Sn), BEB on Hartree–Fock's levels is off by a mean of 1.54 Å² (20.6%), and it misses the limits that were set beforehand (20% in values, 50% in their differences, and 85% of those with the right sign). Its mean signed error is -9.8%, and its largest is 3.71 Å². Its differences between related molecules are 38% off, and 10 of the 11 that are clearly not zero have the right sign. On those 13, BEB on G₀W₀'s levels is off by 22.7%, and misses the limits too. On 7 more (alcohols, oxides of nitrogen and C2H2), which are too few to judge, the two are off by 12.5% and 20.6%, or 16.1% and 19.5% with a rough value for SiMe4.", "The rates, and the cross sections away from the peak, aren't checked.", "On 240 measured photoelectron bands up to 20 eV, of 50 small closed-shell molecules with no metal (matched in order), G₀W₀ is off by a mean of 0.24 eV (1.6%) and at most 1.0 eV, which passes the limit of 3% that was set beforehand. On 58 measured first bands of closed shells, many with heavy atoms, G₀W₀ is off by a mean of 0.15 eV (1.3%) and at most 0.5 eV, which passes the limit of 3% that was set beforehand. Radicals' aren't checked.", "On 16 measured polarisabilities (of hydrides, halides, three metallocenes and OsO4), ωB97M-V is off by a mean of 0.31 Å³ (3.6%), which passes the limit of 6% that was set beforehand, as do its trends. It had no case like this one, so this counts as unchecked."], "vertical_ionisation_energy_eV": {"ωB97M-V": 10.44, "PBE0-D3(BJ)": 9.91, "r²SCAN-D4": 9.67, "B2GP-PLYP-D3(BJ)": 10.23, "CCSD(T)": 10.5}, "Hartree–Fock_orbitals_[binding_eV,kinetic_eV,electrons]": [[11.1, 21.4, 6, "moved to the ionisation energy"], [11.3, 21.6, 4], [12.2, 21.5, 2], [27.2, 14.4, 4]], "BEB_cross_section_Å²": {"12 eV": 0.854, "15 eV": 3.14, "20 eV": 6.07, "30 eV": 9.17, "50 eV": 11.1, "70 eV": 11.0, "100 eV": 10.2, "200 eV": 7.48, "500 eV": 4.14, "1000 eV": 2.45}, "its_peak": {"eV": 58, "Å²": 11.1}, "BEB_rate_coefficient_for_Maxwellian_electrons_m³_per_s": {"kT = 2 eV": {"value": 4.6e-16, "with_the_methods'_highest_and_lowest_ionisation_energies": [4.5e-16, 6.8e-16]}, "kT = 3 eV": {"value": 3.7e-15, "with_the_methods'_highest_and_lowest_ionisation_energies": [3.6e-15, 4.8e-15]}, "kT = 5 eV": {"value": 2.2e-14, "with_the_methods'_highest_and_lowest_ionisation_energies": [2.1e-14, 2.6e-14]}, "kT = 10 eV": {"value": 9.7e-14, "with_the_methods'_highest_and_lowest_ionisation_energies": [9.6e-14, 1.1e-13]}}, "on_G₀W₀'s_levels": {"G₀W₀_levels_[binding_eV,kinetic_eV,electrons,make-up]": [[10.7, 21.6, 8, "99% Cl 3p"], [10.9, 22.0, 2, "98% Cl 3p"], [11.7, 21.6, 2, "94% Cl 3p"], [22.9, 14.5, 4, "97% Cl 3s"]], "BEB_cross_section_Å²": {"12 eV": 0.918, "15 eV": 3.28, "20 eV": 6.26, "30 eV": 9.6, "50 eV": 11.6, "70 eV": 11.5, "100 eV": 10.6, "200 eV": 7.78, "500 eV": 4.29, "1000 eV": 2.53}, "its_peak": {"eV": 58, "Å²": 11.6}, "BEB_rate_coefficient_for_Maxwellian_electrons_m³_per_s": {"kT = 2 eV": 4.8e-16, "kT = 3 eV": 3.8e-15, "kT = 5 eV": 2.3e-14, "kT = 10 eV": 1e-13}, "agreement": "Its first level, at 10.62 eV, is 1% above ωB97M-V's vertical ionisation energy without its spin–orbit shift. Its peak is 4% above that on Hartree–Fock's levels, and its rate at kT = 3 eV is 4% above theirs."}, "in_ωB97M-V": {"dipole_moment_D": 4.27, "mean_polarisability_Å³": 8.93}, "atoms_in_ωB97X-D3(BJ)_Å": "Sr 0.000 0.000 0.000; Cl -2.419 -0.074 0.949; Cl 1.877 -1.058 -1.454", "run_times": ["ωB97X-D3(BJ) relaxations of a neutral species, with its vibrations, and its single points in four functionals and with spin–orbit coupling, and its ions at that structure, its Hartree–Fock orbitals and its dipole in small fields, in PySCF (3 atoms): 148 s on 4 vCPUs (Intel Xeon).", "ωB97X-D3(BJ) single points of a neutral and its cation, with the neutral's Hartree–Fock orbitals and G0W0 levels, in PySCF (3 atoms): 20 s on 4 vCPUs (AMD EPYC)."]}